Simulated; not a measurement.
{"formula": "CaSn2S4", "space_group": "Ama2", "property": "electric field gradients and quadrupole couplings", "method": {"name": "r²SCAN+rVV10", "program": "dft", "known_error": "In our tests on 74 crystals, 83 quadrupole couplings of various elements lay typically 10% from the measured ones, and within 25% four times in five, though small ones can be far off."}, "notes": ["The gradients are for atoms at rest. Vzz is the tensor's principal value of largest size. A coupling is the size of eQVzz/h, for the isotope's tabulated quadrupole moment Q (Stone, IAEA, INDC(NDS)-0833, 2021). A site's number counts its element's sites in the structure's order.", "Spin–orbit coupling is left out, which can move the gradients at and beside Sn. In our tests it moved some heavy elements' by next to nothing, and Bi's in Bi₂Se₃ by over half.", "The remaining notes are on the crystal's structure and ground state.", "The gap in r²SCAN+rVV10 is typically 20 to 30% too narrow, by our tests."], "caution": "Some of these results are doubtful; see the notes after them.", "values": {"sites": {"Ca": {"Vzz_1e21_V_per_m2": -2.35, "asymmetry": 0.23, "isotope": "43Ca", "quadrupole_coupling_size_MHz": 2.32, "highest_NQR_line_MHz": 0.494}, "Sn1": {"Vzz_1e21_V_per_m2": 11.8, "asymmetry": 0.74}, "Sn2": {"Vzz_1e21_V_per_m2": 3.96, "asymmetry": 0.7}, "S1": {"Vzz_1e21_V_per_m2": 12.0, "asymmetry": 0.68, "Vzz_axis": "towards a neighbouring Sn", "isotope": "33S", "quadrupole_coupling_size_MHz": 20.1, "highest_NQR_line_MHz": 10.8}, "S2": {"Vzz_1e21_V_per_m2": -11.2, "asymmetry": 0.98, "isotope": "33S", "quadrupole_coupling_size_MHz": 18.7, "highest_NQR_line_MHz": 10.8}, "S3": {"Vzz_1e21_V_per_m2": 12.0, "asymmetry": 0.57, "Vzz_axis": "towards a neighbouring Sn", "isotope": "33S", "quadrupole_coupling_size_MHz": 20.2, "highest_NQR_line_MHz": 10.6}}}, "structure": {"cell": {"a": 9.545, "b": 9.908, "c": 7.206}, "sites": [["Ca", "4a", 0, 0, 0], ["Sn", "4b", 0.25, 0.192, 0.4576], ["Sn", "4b", 0.25, 0.279, 0.9694], ["S", "4b", 0.25, 0.0643, 0.8044], ["S", "4b", 0.25, 0.4686, 0.7623], ["S", "8c", 0.0452, 0.2679, 0.1585]], "relaxed_in": "r²SCAN+rVV10", "starting_structure": "a calculated one from the Open Quantum Materials Database"}, "ground_state": {"method": "r²SCAN+rVV10", "program": "dft", "energy_above_hull_meV_per_atom": 81, "magnetic_order": "none"}, "notes_on_the_results": {"notes": ["By Löwdin's projections, S1's p orbital along the axis of Vzz holds 1.38 electrons, and the two across it 1.67 each on average; S2's p orbital along the axis of Vzz holds 1.78 electrons, and the two across it 1.45 each on average; S3's p orbital along the axis of Vzz holds 1.36 electrons, and the two across it 1.68 each on average. These counts move charge from anions to cations, so they compare only between sites with like neighbours, and to about 0.03 electron. In our tests such counts followed large changes of a gradient, but not always those of about 10%.", "Where the asymmetry is near 1, Vzz's sign and axis say little."]}, "run_times": {"this_property": ["r²SCAN+rVV10 single point with electric field gradients (14 atoms, 100 k-points): 31 s on 4 vCPUs (AMD EPYC).", "r²SCAN+rVV10 single point (14 atoms, 100 k-points): 39 s on 4 vCPUs (AMD EPYC).", "Together these used 4.7 vCPU-minutes."]}}